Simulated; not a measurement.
{"formula": "CaAgBi", "space_group": "P6_3mc", "property": "surface energy and work function", "of": {"face": "(1 0 -1 2)", "terminations": ["half a plane of Ag, with Bi at 0.58 Å and 2 Ca at 0.86 Å beneath it as cut", "half a plane of Ag, with Bi at 1.32 Å beneath it as cut"]}, "method": {"name": "r²SCAN+rVV10 on a slab", "program": "dft", "known_error": "In our r²SCAN tests, work functions were 0.2 eV too low on average and up to 0.7 (37 faces of 16 crystals), and five elements' mean surface energies within 21% of measurement; compounds' are untested."}, "notes": ["The surface stress is rough: in our test on one face of a metal, it went from 0.8 to 1.9 N/m with the mesh and the thickness.", "The cut leaves half of one plane on each side, and a face that ends in a whole plane can have very different values.", "The cut breaks 12.7 Ca–Ag (3.13 to 3.72 Å), 10.9 Ca–Bi (3.25 to 3.55 Å), 7.3 Ag–Bi (2.90 to 3.09 Å) and 3.6 Ca–Ca (3.88 Å) bonds per nm², for the two new faces together.", "The slab's two sides differ, so its energy and stress are their means, and any pair of numbers is in the order of the terminations.", "The slab is bare and stoichiometric. A learned potential (PET-OMat) chose its cut and starting positions, from which r²SCAN+rVV10 relaxed it, with its middle held. A reconstruction may have been missed, and no other thickness was tried.", "The values leave out spin–orbit coupling."], "caution": "The crystal's structure or ground state is in some doubt; see the notes after the results.", "values": {"mean_surface_energy_J_per_m2": 0.81, "work_function_eV": [3.2, 3.87], "mean_tensile_surface_stress_averaged_over_directions_N_per_m": 0.3, "outer_atoms_move_out_from_slab_middle_A": [{"Ag": -0.73}, {"Ag": -0.84}]}, "structure": {"cell": {"a": 4.826, "c": 7.761}, "sites": [["Ca", "2a", 0, 0, 0], ["Ag", "2b", "1/3", "2/3", 0.1828], ["Bi", "2b", "1/3", "2/3", 0.7842]], "relaxed_in": "r²SCAN+rVV10", "starting_structure": "a calculated one from the Materials Project", "slab": {"atoms": 60, "thickness_A": 14.2, "surface_cell": {"a": 9.65, "b": 11.41, "gamma": 90.0}}}, "ground_state": {"method": "r²SCAN+rVV10", "program": "dft", "energy_above_hull_meV_per_atom": 0, "magnetic_order": "none"}, "notes_on_the_results": {"notes": ["Another cut of this face gives 0.82 J/m², as the mean of its two sides.", "The remaining notes are on the crystal's structure and ground state.", "In r²SCAN+rVV10, a gap as narrow as this crystal's is often half the real one, or less."]}, "run_times": {"this_property": ["The learned potential PET-OMat, first guess at the structure, which DFT may not use (6 atoms): 13 s on 4 vCPUs (AMD EPYC).", "The learned potential PET-OMat, screening and relaxations of candidate slabs, 3 runs (at most 128 atoms): from 44 s (1 face) to 4.2 min (12 faces) on 16 vCPUs (AMD EPYC), summing to 5.8 min.", "r²SCAN+rVV10 relaxation in a fixed cell, 6 runs (cell with vacuum): from 12 s (12 atoms, 64 k-points, 4 steps) to 3.5 min (24 atoms, 40 k-points, 5 steps) on 16 vCPUs, summing to 12 min.", "r²SCAN+rVV10 single point, 8 runs: from 13 s (12 atoms, 144 k-points, cell with vacuum) to 5.7 min (60 atoms, 30 k-points, cell with vacuum) on 16 vCPUs (AMD EPYC), summing to 13 min.", "r²SCAN+rVV10 single point, 3 runs (6 atoms): from 20 s (1,296 k-points) to 2.4 min (1,380 k-points) on 4 vCPUs (AMD EPYC), summing to 4.1 min.", "Together these used 8.6 vCPU-hours.", "These runs were for 6 cuts of its faces together."]}}